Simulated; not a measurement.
{"material": "C2/c Nb₂O₅(111) on Fm-3m NiSi₂(111)", "what": "A dielectric film's permittivity, and the inverse capacitance of its ideal interface, calculated in r²SCAN+rVV10", "check_against_measurements": "The interface capacitance from this method failed its check against measurements, so it is only an ideal, abrupt interface's and shouldn't be taken for a real device's. On six measured capacitors it did worse than guessing, being about 60 m²/F too low for two of amorphous Al₂O₃, for which sapphire stood in, and from 7 too low to 9 too high for the others. The permittivities were far better than guessing, but also missed the bars that were set beforehand: the static one through a few crystals with soft modes, and the electronic one narrowly.", "cell": {"method": "Both lattices are from r²SCAN+rVV10 in VASP, and the electrode is strained to fit the film. This is the pair's smallest fit, whose faces needn't be those that would grow. The learned potential PET-MAD, with D3's dispersion, relaxed 32 placings and chose the endings and how the two lie. r²SCAN+rVV10 in our DFT code then relaxed the stack to 0.01 eV/Å, within any symmetry that it nearly had, and with the electrode's last 3 Å held where that potential left it. The DFT runs have no spin. It wasn't searched for unstable modes, and nothing tests whether the two would react.", "film": {"bulk_lattice_lengths_A": [12.77, 4.868, 5.545], "atoms": 98, "thickness_between_outer_atoms_A": 22.5, "plane_at_the_interface_before_relaxing": "2 O"}, "electrode": {"bulk_lattice_lengths_A": [5.375, 5.375, 5.375], "atoms": 48, "thickness_between_outer_atoms_A": 11.0, "plane_at_the_interface_before_relaxing": "4 Si", "strain_in_the_plane": "+4.7% and −3.9%"}, "shortest_distance_across": "1.71 Å, from the electrode's Si to the film's O"}, "with_frozen_ions": {"method": "r²SCAN+rVV10, with electrons and then holes drawn in by a charged sheet over the film. The ions are frozen.", "program": "our DFT code", "no_value": "The gate changed the filling of the film's own levels by more than our limit, which is 2% of the added carriers, with both electrons and holes. That says nothing of a real stack's leakage, since this functional's gaps are too narrow and the levels may belong to the film's cut faces."}, "bulk_crystal": {"method": "The dielectric response of the film's bulk crystal in r²SCAN+rVV10, along the film's normal, at 0 K and in a fixed cell", "program": "our DFT code", "known_error": "Against measurements, the electronic value was 5% too high on average (41 crystals). The static one was a median of 5% off (43), but up to 60% too high where a mode is soft, and over three times too high in rutile.", "pressure_at_this_lattice_GPa": 0.1, "static_permittivity": 23.9, "electronic_permittivity": 5.35}, "structure": {"about": "As relaxed above. The first 98 atoms are the film's.", "cell_in_the_plane_A": [[6.833, 0.0], [-0.388, 7.368]], "symbols": "O O O O Nb Nb O O Nb Nb O O O O O O O O Nb Nb O O Nb Nb O O O O O O O O Nb Nb O O Nb Nb O O O O O O O O Nb Nb O O Nb Nb O O O O O O O O Nb Nb O O Nb Nb O O O O O O O O Nb Nb O O Nb Nb O O O O O O O O Nb Nb O O Nb Nb O O O O Si Ni Si Si Ni Si Si Ni Si Si Ni Si Si Ni Si Si Ni Si Si Ni Si Si Ni Si Si Ni Si Si Ni Si Si Ni Si Si Ni Si Si Ni Si Si Ni Si Si Ni Si Si Ni Si", "positions_A": "5.08 2.01 40.52; 1.19 2.65 40.40; -0.23 7.19 39.95; 3.14 0.10 39.78; 5.12 0.21 39.73; 4.83 3.64 39.53; 4.61 5.40 40.05; 1.50 5.08 39.12; 1.28 6.86 38.81; 1.40 3.11 38.76; 3.36 3.15 38.56; 6.26 3.68 38.34; 5.26 0.67 38.03; 1.02 1.36 37.86; -0.13 6.26 37.19; 2.44 6.89 37.09; 1.47 4.00 36.57; 4.41 4.60 36.35; 6.35 4.61 36.27; 6.60 0.84 36.30; 6.19 2.56 35.96; 3.31 1.99 35.79; 2.99 3.73 35.42; 3.23 -0.01 35.39; 5.12 -0.03 35.40; 1.19 0.60 35.06; -0.18 5.10 34.57; 2.41 5.67 34.50; 1.64 3.19 33.87; 4.20 3.77 33.75; 3.24 0.86 33.34; 6.16 1.48 33.03; 1.24 1.49 33.01; 1.09 5.12 32.95; 0.74 6.85 32.58; 4.69 6.24 32.47; 4.73 0.61 32.12; 4.58 4.23 32.05; -0.34 4.23 32.03; 2.58 4.86 31.73; 1.60 1.96 31.31; 4.17 2.53 31.19; 3.38 0.06 30.57; 5.95 0.64 30.44; 4.59 5.10 30.01; 0.68 5.73 29.72; 2.59 5.73 29.73; 2.82 1.99 29.65; 2.48 3.72 29.28; 6.43 3.11 29.16; 6.09 4.85 28.80; 6.32 1.11 28.75; 1.40 1.11 28.73; 4.31 1.73 28.43; 2.94 6.20 28.01; 5.52 6.77 27.88; 4.74 4.30 27.26; 0.47 4.88 27.13; 6.33 1.98 26.69; 2.42 2.59 26.41; 4.34 2.60 26.40; 4.14 6.23 26.38; 4.21 0.59 25.98; 1.33 -0.02 25.84; 1.01 1.72 25.48; 0.83 5.35 25.44; 2.74 5.34 25.42; 5.65 5.97 25.13; 4.68 3.06 24.69; 0.42 3.65 24.57; 6.46 1.16 23.94; 2.19 1.75 23.81; 0.81 6.21 23.39; 3.71 6.86 23.14; 5.61 6.82 23.19; 5.91 3.11 23.05; 5.53 4.83 22.68; 2.65 4.22 22.53; 2.30 5.97 22.20; 2.59 2.23 22.11; 4.49 2.23 22.09; 0.56 2.86 21.79; 6.31 -0.11 21.38; 2.09 0.50 21.25; 1.00 5.44 20.59; 3.59 5.98 20.60; 2.59 2.97 20.07; 5.65 3.86 19.71; 0.74 3.68 19.82; 0.64 -0.01 19.88; 0.41 1.69 19.36; 4.47 1.15 19.31; 4.26 2.98 18.85; 3.75 6.70 18.97; 5.75 6.47 18.46; 2.24 -0.10 18.48; 1.12 4.24 18.04; 3.47 4.73 18.31; 1.31 6.53 6.00; 3.54 6.51 6.76; 2.45 4.64 7.49; 3.53 6.50 9.04; 2.45 4.62 9.82; 1.17 6.43 10.60; 2.42 4.59 12.14; 1.13 6.39 12.91; 3.37 6.37 13.71; 1.12 6.32 15.29; 3.35 6.34 15.98; 2.41 4.45 16.95; 1.50 2.85 6.00; 3.73 2.83 6.76; 2.65 0.96 7.49; 3.73 2.81 9.04; 2.63 0.94 9.82; 1.36 2.75 10.59; 2.60 0.91 12.15; 1.32 2.73 12.89; 3.52 2.66 13.78; 1.27 2.72 15.26; 3.43 2.56 16.12; 2.32 0.67 16.88; 4.82 4.69 6.00; 0.22 4.67 6.76; 5.96 2.80 7.49; 0.21 4.65 9.04; 5.96 2.78 9.81; 4.67 4.58 10.62; 5.93 2.74 12.13; 4.63 4.53 12.95; 0.05 4.52 13.68; 4.55 4.46 15.31; -0.08 4.49 15.91; 5.75 2.57 16.70; 5.01 1.00 6.00; 0.41 0.99 6.76; 5.77 6.48 7.49; 0.40 0.96 9.05; 5.76 6.46 9.84; 4.87 0.91 10.60; 5.72 6.42 12.17; 4.82 0.89 12.90; 0.24 0.85 13.65; 4.81 0.83 15.24; 0.22 0.80 15.88; 5.64 6.36 16.72"}, "run_times": ["structure search with the learned potential PET-MAD and D3 (146 atoms): 213 s on 16 vCPUs (Intel Xeon).", "r²SCAN+rVV10 relaxation of the stack in our DFT code (146 atoms): 350 s on 32 vCPUs (AMD EPYC).", "r²SCAN+rVV10 gating of the stack with frozen ions in our DFT code, 2 runs (146 atoms): 944 to 1,031 s each on 16 vCPUs (AMD EPYC).", "r²SCAN+rVV10 dielectric response of the bulk crystal in our DFT code (14 atoms): 146 s on 16 vCPUs (AMD EPYC)."]}